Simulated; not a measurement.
{"step": "Al(C2H5)2(Cp)* → Al(C2H5)(Cp)* + C2H5*", "abbreviations": {"Cp": "cyclopentadienyl, C5H5"}, "face": "Al₃Ti(110)", "about": "Part of a network of reactions for the thermal atomic layer deposition of Al3Ti on itself. The slab was cut from the crystal at rev-vdW-DF2's lattice (a = 3.833, c = 8.610 Å), and is 8.1 Å thick, with its lowest 57% of atoms held and Al outermost. In rev-vdW-DF2 it had the lowest surface energy of 23 endings of 9 low-index faces that aren't polar, each in its smallest cell, at chemical potentials midway between those of the film's equilibria with its two neighbouring solids. In rev-vdW-DF2's tests of this slab with Cl, CO and an adatom, a finer k-mesh than the energies' moved an energy of adsorption by up to 0.03 eV (1.9%), a wider cell (where the site was the same) by 0.007 eV (0.5%), and more held layers by 0.07 eV (4.5%), where the percentages are of those energies' mean size.", "method": "Plane-wave PAW DFT in our DFT code. rev-vdW-DF2 made the structures and vibrations, from starts that learned potentials proposed, and r²SCAN+rVV10, optB88-vdW and RPBE are single points on those structures. optB88-vdW is close kin to rev-vdW-DF2, so their agreement shows little, and RPBE has no dispersion, so it binds large fragments too weakly. A star marks what is adsorbed. Each fragment is alone in its cell on a clean face, where a film that grows is crowded and rough. Energies are electronic, with no zero-point energy unless they say so. The slab is Al88Ti24, with its lowest 64 atoms held, in a cell of 1.87 nm² by 27.5 Å, with a dipole correction. Its k-mesh is 2×2 shifted for structures and 2×2 shifted for energies, which are extrapolated from a Gaussian smearing of 0.2 eV. Each energy had a search for lower electronic states. rev-vdW-DF2's also tested for a magnet, and the other methods have spin only where it found one. Wavenumbers are with the slab held still, so by the reduced mass the stretch of a bond to one of its atoms is too low, by up to about half where that atom is much the lighter. Reactants and products are each at their lowest found, and apart, from runs that aren't among those timed here. Free molecules and solids were relaxed in rev-vdW-DF2 too, in cells and meshes of their own, and each method has one cutoff for them and the slab. Atoms count as bonded within 1.22 times the sum of their covalent radii plus 0.1 Å, and hollows of different stacking aren't told apart.", "search": "The learned potential PET-MAD began 18 scans and 40 guesses with the bonds half made, and refined the lowest, which it also tried at 24 other places. Another learned potential climbed from 32 copies of the lowest tops. A second search began from a low pose of Al(C2H5)2(Cp)* that DFT had relaxed, and DFT also tried pulling that apart. DFT tried 4 of the lowest paths, and a lower one may exist. Moves between sites and conformers are taken to be faster than the step. One calculator jumped between all these structures, which is the likely cause of any warning on its trajectory's energy.", "known_errors": ["Against 15 barriers of small molecules on Ru, Rh, Ir and NiAl, derived from measurements (three are those of functionals that match molecular beams, one of them RPBE), the mean absolute error was 0.41 eV (46% of the mean size) in rev-vdW-DF2, 0.50 (55%) in r²SCAN+rVV10, 0.35 (39%) in optB88-vdW and 0.16 (18%) in RPBE. On average rev-vdW-DF2 put the 7 from the gas 0.56 eV (77%) too low, the 5 splittings on the surface 0.29 eV (31%) too low and the 3 recombinations 0.28 eV (22%) too high. In rev-vdW-DF2, 29 differences between them of over 0.2 eV (0.87 on average) were 58% off, and 86% had the right sign. So rev-vdW-DF2 missed our pass mark (0.2 eV and 25%, with differences under 50% off and 85% right in sign). RPBE met it. Trends between faces are barely tested. No measured case had a halogen, a precursor or a large ligand, or was on Mo or a silicide.", "In all 26 whole reactions that were checked against tabulated enthalpies (of metal halides, carbonyls and RuO₄), all four methods put the way from the gaseous precursor to the film too far uphill, by a mean 1.6 to 1.9 eV a molecule (47% to 57% of the mean size). Their spread doesn't show this error, and how it's shared among the steps is unknown.", "A random 162 steps were searched again on PET-MAD alone, about three times as hard and from another seed. In rev-vdW-DF2 its top was over 0.1 eV lower (about 14% of a typical barrier) in 24, and that much higher in 11. Only 10 of the lower ones were converged saddles that lead to the products, and those were at most 0.5 eV lower.", "As a test of the program alone, VASP made r²SCAN+rVV10 single points on the same structures for 1099 steps of smaller fragments without spin. Its barriers differed from our DFT code's by a mean 0.004 eV (0.6% of their mean size), and by at most 0.03."], "outcome": "The top is a saddle that was converged on DFT's forces, with a negative curvature along its mode. DFT relaxations from its two sides gave the structures before and after it. Those could stop at 0.05 eV/Å, so either may be a shelf and no true minimum. The saddle's mode hardly changes the reacting Al–C distance, so it's mainly another motion, such as a turn, a slide or an approach to the slab.", "top_above_the_reactants_eV": {"r²SCAN+rVV10": 0.66, "optB88-vdW": 0.53, "RPBE": 0.38}, "top_above_the_free_molecule_eV": {"r²SCAN+rVV10": -0.47, "optB88-vdW": -0.59, "RPBE": 0.69, "signs": "differ, but only by RPBE's"}, "reaction_energy_eV": {"rev-vdW-DF2": -0.36, "r²SCAN+rVV10": -0.36, "optB88-vdW": -0.35, "RPBE": -0.47, "range": "0.12 eV, 31% of their mean size (0.01 eV without RPBE)", "signs": "agree"}, "rates": {"about": "By transition-state theory, at kT/h over the highest in free energy of the top and the two sides, with no tunnelling, diffusion or count of equivalent paths. Where two fragments meet, a constant is per site, and is to be multiplied by both coverages. The adsorbate's atoms vibrate harmonically on a rigid slab, with imaginary modes and those under 50 cm⁻¹ raised to that, which understates the entropy of what is loosely bound.", "°C": [200, 300, 400], "forward": {"rev-vdW-DF2_zero_point_change_to_the_top_eV": -0.02, "rev-vdW-DF2_prefactor_over_the_top_at_300_°C_per_s": "1.5e+13", "log10_rate_constant_per_s": {"rev-vdW-DF2": [6.8, 8.0, 8.8], "r²SCAN+rVV10": [6.3, 7.6, 8.4], "optB88-vdW": [7.7, 8.7, 9.4], "RPBE": [9.3, 10.0, 10.5], "range": [3.0, 2.4, 2.1], "range_without_RPBE": [1.4, 1.1, 1.0]}}, "backward": {"rev-vdW-DF2_zero_point_change_to_the_top_eV": 0.0, "rev-vdW-DF2_prefactor_over_the_top_at_300_°C_per_s": "6.1e+12", "log10_rate_constant_per_s": {"rev-vdW-DF2": [2.4, 4.2, 5.5], "r²SCAN+rVV10": [2.0, 3.9, 5.2], "optB88-vdW": [3.5, 5.1, 6.2], "RPBE": [3.7, 5.3, 6.4], "range": [1.7, 1.4, 1.2], "range_without_RPBE": [1.5, 1.2, 1.0]}}, "from_the_gas": {"about": "Of an ideal gas that is trapped at every collision, and then either leaves or takes this step, on 15 sites a nm².", "collisions_per_site_and_s_at_10_Pa": [6600.0, 6000.0, 5500.0], "log10_chance_per_collision": {"rev-vdW-DF2": [-0.6, -1.3, -1.8], "r²SCAN+rVV10": [-0.9, -1.6, -2.0], "optB88-vdW": [-0.1, -0.6, -1.2], "RPBE": [-13.1, -11.7, -10.7], "range": [13.0, 11.1, 9.5], "range_without_RPBE": [0.8, 1.0, 0.8]}}}, "in_rev-vdW-DF2": {"apart": {"Al(C2H5)2(Cp)*": "Al to 2 Al and 1 Ti; C to 1 Al (×2)", "Al(C2H5)(Cp)*": "Al to 2 Al and 1 Ti; C to 1 Al", "C2H5*": "C to 1 Al"}, "along_the_path": {"before": {"eV_against_the_top_on_the_structures_mesh": -0.23, "parting_Al1–C9_Å": 1.99, "bonded": "no bond to the slab"}, "top": {"eV_against_the_top_on_the_structures_mesh": 0.0, "parting_Al1–C9_Å": 2.06, "bonded": "Al to 1 Al"}, "after": {"eV_against_the_top_on_the_structures_mesh": -0.46, "parting_Al1–C9_Å": 3.42, "bonded": "Al to 4 Al and 1 Ti; C to 1 Al"}}, "at_the_top": {"bonds_to_the_slab_Å": {"Al1–Al(s)": [2.92]}, "own_bonds_Å": {"Al1–C2": 1.98, "C2–C5": 1.54, "Al1–C9": 2.06, "C9–C12": 1.54, "C16–C18": 1.42, "Al1–C20": 2.31, "C18–C20": 1.4, "Al1–C22": 2.11, "C20–C22": 1.46, "C16–C24": 1.39, "C22–C24": 1.44}, "bader_charge_e": -0.25, "bader_charges_e": {"Al1": 2.08, "C2": -0.67, "C5": 0.03, "C9": -0.77, "C12": 0.03, "C16": -0.04, "C18": -0.04, "C20": -0.24, "C22": -0.47, "C24": -0.09}, "work_function_eV": {"clean": 4.31, "with_it": 4.24}, "largest_move_of_a_slab_atom_Å": 0.09, "wavenumbers_cm-1": "62i 20 35 43 57 58 64 88 92 123 140 154 159 172 183 239 246 282 366 468 496 580 586 604 618 712 734 764 816 822 843 886 898 902 932 974 974 980 989 992 1052 1060 1111 1133 1161 1167 1207 1235 1315 1358 1358 1364 1382 1395 1411 1436 1438 1441 1453 1465 2851 2862 2900 2910 2917 2952 2964 2966 2977 3001 3051 3076 3115 3132 3149", "structure_Å": "Al1 0.00 0.00 2.59; C2 1.20 -1.54 2.96; H3 0.60 -2.29 3.51; H4 1.50 -2.03 2.02; C5 2.45 -1.16 3.78; H6 2.18 -0.71 4.75; H7 3.09 -0.44 3.24; H8 3.07 -2.04 3.99; C9 0.85 1.88 2.63; H10 1.57 2.21 1.85; H11 1.55 1.56 3.43; C12 0.02 3.08 3.11; H13 0.45 4.04 2.76; H14 -0.03 3.13 4.20; H15 -1.02 3.07 2.74; C16 -1.90 -1.89 4.46; H17 -1.98 -2.93 4.77; C18 -1.26 -0.85 5.18; H19 -0.75 -0.96 6.14; C20 -1.34 0.34 4.44; H21 -1.07 1.33 4.79; C22 -2.03 0.03 3.19; H23 -2.54 0.78 2.57; C24 -2.39 -1.36 3.27; H25 -2.97 -1.90 2.53; Al(s) 0.36 1.46 0.09"}}, "notes": ["Whatever has over nine atoms other than H is in a wider cell than the rest. Each energy is taken against its own cell's clean slab.", "In RPBE the reactant lies above the free molecule at this structure, so that method's rates here mean little.", "No barrier was sought between the gas and its adsorbed state."], "run_times": ["a search for a fragment's poses with the learned potential PET-MAD (137 atoms): 1,310 s on 16 vCPUs (AMD EPYC).", "a search for a step's saddles with the learned potential PET-MAD, 2 runs (137 atoms): 2,566 to 2,629 s each on 16 vCPUs (AMD EPYC).", "rev-vdW-DF2 search for a saddle and its ends in our DFT code, with the learned potential PET-MAD choosing the steps, 4 runs (137 atoms): 843 to 4,593 s each on 16 vCPUs (AMD EPYC, Intel Xeon).", "rev-vdW-DF2 relaxation of a slab in our DFT code (112 atoms): 39 s on 16 vCPUs (AMD EPYC).", "rev-vdW-DF2 single point on a slab in our DFT code, with a search for lower electronic states, 3 runs (112 to 137 atoms): 21 to 333 s each on 16 vCPUs (AMD EPYC, Intel Xeon).", "r²SCAN+rVV10 single point on a slab in our DFT code, with a search for lower electronic states, 2 runs (112 to 137 atoms): 121 to 457 s each on 16 vCPUs (AMD EPYC, Intel Xeon).", "optB88-vdW single point on a slab in our DFT code, with a search for lower electronic states, 2 runs (112 to 137 atoms): 41 to 62 s each on 16 vCPUs (AMD EPYC, Intel Xeon).", "RPBE single point on a slab in our DFT code, with a search for lower electronic states, 2 runs (112 to 137 atoms): 27 to 31 s each on 16 vCPUs (AMD EPYC).", "searches for saddles and their ends with a learned potential, and not DFT (137 atoms): 35 s on one shared H100.", "rev-vdW-DF2 force constants of an adsorbate by finite differences in our DFT code, 5 runs (137 atoms): 602 to 1,987 s each on 16 vCPUs (AMD EPYC, Intel Xeon)."]}